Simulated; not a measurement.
{"formula": "CdZnTeSe", "space_group": "Cc", "property": "surface energy and band edges", "of": {"face": "(0 0 1)", "terminations": ["Zn (out of CdZn), with TeSe at 1.51 Å beneath it as cut", "Cd (out of CdZn), with TeSe at 1.51 Å beneath it as cut"]}, "method": {"name": "r²SCAN+rVV10 on a slab, with HSE06 for the band edges that are marked so", "program": "dft", "known_error": "In our tests on ten faces, ionisation energies were on average 0.4 eV off in HSE06 and 0.8 in r²SCAN, and up to 1.1 and 1.7 too low (MgO), and seven faces' affinities 0.3 and 0.4 eV off on average, and up to 0.9 and 1.2; the surface energy is untested."}, "notes": ["The cut shares one plane's atoms unevenly between the two sides, and a face that ends in a whole plane can have very different values.", "The cut breaks 2.7 Cd–Se (2.65 Å), 2.7 Cd–Te (2.81 Å), 2.7 Zn–Se (2.46 Å) and 2.7 Zn–Te (2.63 Å) bonds per nm², for the two new faces together.", "The slab's two sides differ, so its energy and stress are their means, and any pair of numbers is in the order of the terminations.", "The slab is bare and stoichiometric. A learned potential (PET-OMat) chose its cut and starting positions, from which r²SCAN+rVV10 relaxed it, with its middle held. A reconstruction may have been missed.", "The remaining notes are on the crystal's structure and ground state.", "The gap in r²SCAN+rVV10 is typically 20 to 30% too narrow, by our tests.", "With spin–orbit coupling a gap in r²SCAN+rVV10 is usually too narrow, so it needn't be nearer the real one than the gap without."], "caution": "Some of these results are doubtful; see the notes after them.", "values": {"mean_surface_energy_J_per_m2": 0.55, "ionisation_energy_eV": [5.46, 5.29], "electron_affinity_eV": [4.16, 3.99], "ionisation_energy_hse06_eV": [5.71, 5.54], "electron_affinity_hse06_eV": [3.93, 3.76], "mean_tensile_surface_stress_averaged_over_directions_N_per_m": 0.1, "outer_atoms_move_out_from_slab_middle_A": [{"Zn": -1.35}, {"Cd": -1.29}]}, "structure": {"cell": {"a": 8.637, "b": 8.634, "c": 7.363, "beta": 125.16}, "sites": [["Cd", "4a", 0, 0.1352, 0], ["Zn", "4a", 0.023, 0.3875, 0.4997], ["Te", "4a", 0.1517, 0.1377, 0.7501], ["Se", "4a", 0.1255, 0.3885, 0.2497]], "relaxed_in": "r²SCAN+rVV10", "starting_structure": "a calculated one from the Open Quantum Materials Database", "slab": {"atoms": 32, "thickness_A": 24.1, "surface_cell": {"a": 6.11, "b": 6.11, "gamma": 90.0}}}, "ground_state": {"method": "r²SCAN+rVV10", "program": "dft", "energy_above_hull_meV_per_atom": 35, "magnetic_order": "none"}, "notes_on_the_results": {"notes": ["Relaxing moves Zn atoms by up to 1.4 Å, so the values are of a face that has rearranged, and may no longer end as it was cut.", "The values leave out spin–orbit coupling, which takes the crystal's gap from 1.30 to 1.14 eV, and can move both band edges."]}, "run_times": {"this_property": ["The learned potential PET-OMat, first guess at the structure, which DFT may not use (8 atoms): 8 s on 4 vCPUs (AMD EPYC).", "The learned potential PET-OMat, screening and relaxations of candidate slabs, 3 runs (at most 128 atoms): from 46 s (1 face) to 3.7 min (14 faces) on 16 vCPUs, summing to 5.3 min.", "r²SCAN+rVV10 relaxation in a fixed cell, 8 runs (9 k-points, cell with vacuum): from 30 s (24 atoms, 4 steps) to 73 s (32 atoms, 5 steps) on 16 vCPUs, summing to 7.0 min.", "r²SCAN+rVV10 single point, 9 runs: from 10 s (8 atoms, 54 k-points) to 56 s (24 atoms, 9 k-points, cell with vacuum) on 4 vCPUs (Intel Xeon), summing to 4.6 min.", "r²SCAN+rVV10 single point, 8 runs (cell with vacuum): from 11 s (24 atoms, 9 k-points) to 64 s (40 atoms, 9 k-points) on 16 vCPUs, summing to 5.9 min.", "r²SCAN+rVV10 single point with band energies, 4 runs (bands at 20 k-points, cell with vacuum): from 98 s to 2.2 min (both of those: 40 atoms, 9 k-points) on 16 vCPUs (Intel Xeon), summing to 7.8 min.", "r²SCAN+rVV10 single point with band energies, 2 runs (8 atoms, bands at 1 k-point): 10 s (32 k-points) and 16 s (75 k-points) on 4 vCPUs (Intel Xeon).", "HSE06 single point (8 atoms, 75 k-points): 13 s on 16 vCPUs (AMD EPYC).", "HSE06 single point, 4 runs (24 atoms, 4 k-points, cell with vacuum): 27 s to 1.7 min each on 16 vCPUs, summing to 4.1 min.", "Together these used 8.4 vCPU-hours.", "These runs were for 4 cuts of its faces together."]}}